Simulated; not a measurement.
{"formula": "YSc2MgC", "space_group": "P4/mmm", "property": "Bader charges", "method": {"name": "r²SCAN, with Bader's analysis of the density", "program": "our DFT code", "known_error": "In our tests on over 100 crystals, our DFT code's and VASP's mean charges of an element differed by 0.01 e in the median, and by about 0.3 e at most, in perchlorates, where our DFT code's match a calculation with all the electrons."}, "notes": ["A Bader charge is not an oxidation state: in a salt it's usually smaller, and in an alloy it also counts how the atoms share the space.", "Our own script averages the atoms' charges, and gives any maximum of the density on a bond between two like atoms of a non-metal or metalloid to those atoms.", "Electrons between the atoms, as in an electride, count as an atom's unless the density has a maximum there."], "structure": {"cell": {"a": 4.597, "c": 5.037}, "sites": [["Y", "1a", 0, 0, 0], ["Sc", "2e", 0, 0.5, 0.5], ["Mg", "1c", 0.5, 0.5, 0], ["C", "1b", 0, 0, 0.5]], "relaxed_in": "r²SCAN", "starting_structure": "a calculated one from the Alexandria database"}, "values": {"mean_charges_e": {"Y": 1.35, "Sc": 1.35, "Mg": -1.56, "C": -2.49}, "mean_basin_volumes_Å3": {"Y": 19.3, "Sc": 14.7, "Mg": 36.9, "C": 20.8}}, "ground_state": {"method": "r²SCAN", "program": "our DFT code", "energy_above_hull_meV_per_atom": 35, "magnetic_order": "none"}, "run_times": {"this_property": ["Our DFT code, r²SCAN single point with Bader charges (5 atoms, 810 k-points): 9 s on 4 vCPUs (AMD EPYC)."]}}